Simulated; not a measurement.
{"formula": "SrMg3TiN4", "space_group": "Cm", "property": "infrared spectrum", "method": {"name": "r²SCAN, from the harmonic vibrations at Γ and the Born charges", "program": "dft", "known_error": "In our tests of r²SCAN on 200 measured infrared and Raman lines of 41 crystals, half of the frequencies were within 1.6% and nine in ten within 7%, soft ones worst, but no intensity was compared with a measurement."}, "notes": ["By symmetry, the optical modes are 16A′ + 8A″, seen in both Raman and infrared spectra.", "Only a few kinds of bond are examined in naming a mode's motion, so it may also stretch others.", "The lines are at their harmonic, transverse frequencies. Stability away from Γ wasn't calculated. Intensities are areas, averaged over directions and for a mole of the formula as it's written. A relative one has the largest as 100. Brackets give the direction of the field that is absorbed. Only the main shares of the kinetic energy are given.", "The remaining notes are on the crystal's structure and ground state.", "The gap in r²SCAN is typically 20 to 30% too narrow, by our tests."], "structure": {"cell": {"a": 11.71, "b": 3.438, "c": 8.337, "beta": 134.07}, "sites": [["Sr", "2a", 0, 0, 0], ["Mg", "2a", 0.1741, 0, 0.8271], ["Mg", "2a", 0.366, 0, 0.5538], ["Mg", "2a", 0.8147, 0, 0.1869], ["Ti", "2a", 0.6309, 0, 0.4469], ["N", "2a", 0.2095, 0, 0.6151], ["N", "2a", 0.4136, 0, 0.1782], ["N", "2a", 0.5907, 0, 0.8559], ["N", "2a", 0.7439, 0, 0.3594]], "relaxed_in": "r²SCAN", "starting_structure": "a calculated one, made by putting other elements into a structure from the Materials Project or the Crystallography Open Database and relaxing it with the learned potential PET-OMat"}, "values": {"infrared_active_lines": 24, "strongest_line_cm-1": 536, "its_intensity_km_per_mol": 2445, "total_intensity_km_per_mol": 9391, "highest_polar_longitudinal_frequency_cm-1": 800, "lines": [{"frequency_cm-1": 89, "symmetry": "A″ (∥ b)", "relative_intensity": 6, "raman_active": true, "kinetic_energy": "Sr 67%"}, {"frequency_cm-1": 121, "symmetry": "A′ (⊥ b)", "relative_intensity": 7, "raman_active": true, "kinetic_energy": "Sr 59%, N 17%"}, {"frequency_cm-1": 151, "symmetry": "A′ (⊥ b)", "relative_intensity": 6, "raman_active": true, "kinetic_energy": "Sr 54%, N 20%"}, {"frequency_cm-1": 174, "symmetry": "A′ (⊥ b)", "relative_intensity": 0, "raman_active": true, "kinetic_energy": "N 49%, Mg 33%"}, {"frequency_cm-1": 217, "symmetry": "A″ (∥ b)", "relative_intensity": 0, "raman_active": true, "kinetic_energy": "Mg 47%, N 32%, Ti 21%"}, {"frequency_cm-1": 268, "symmetry": "A′ (⊥ b)", "relative_intensity": 9, "raman_active": true, "kinetic_energy": "Mg 72%"}, {"frequency_cm-1": 277, "symmetry": "A′ (⊥ b)", "relative_intensity": 12, "raman_active": true, "kinetic_energy": "Mg 78%, N 20%"}, {"frequency_cm-1": 291, "symmetry": "A″ (∥ b)", "relative_intensity": 0, "raman_active": true, "kinetic_energy": "Mg 69%, N 28%"}, {"frequency_cm-1": 305, "symmetry": "A″ (∥ b)", "relative_intensity": 0, "raman_active": true, "kinetic_energy": "Mg 56%, Ti 23%, N 22%"}, {"frequency_cm-1": 337, "symmetry": "A′ (⊥ b)", "relative_intensity": 6, "raman_active": true, "kinetic_energy": "Mg 50%, N 28%, Ti 20%"}, {"frequency_cm-1": 342, "symmetry": "A′ (⊥ b)", "relative_intensity": 6, "raman_active": true, "kinetic_energy": "Mg 47%, N 34%, Ti 18%"}, {"frequency_cm-1": 368, "symmetry": "A′ (⊥ b)", "relative_intensity": 1, "raman_active": true, "kinetic_energy": "Mg 70%, N 20%"}, {"frequency_cm-1": 430, "symmetry": "A′ (⊥ b)", "relative_intensity": 13, "raman_active": true, "kinetic_energy": "Mg 65%, N 28%", "motion": "stretches Mg–N"}, {"frequency_cm-1": 456, "symmetry": "A′ (⊥ b)", "relative_intensity": 5, "raman_active": true, "kinetic_energy": "N 73%, Mg 17%"}, {"frequency_cm-1": 470, "symmetry": "A′ (⊥ b)", "relative_intensity": 30, "raman_active": true, "kinetic_energy": "N 56%, Mg 43%", "motion": "stretches Mg–N"}, {"frequency_cm-1": 473, "symmetry": "A″ (∥ b)", "relative_intensity": 0, "raman_active": true, "kinetic_energy": "N 70%, Mg 29%", "motion": "stretches Mg–N"}, {"frequency_cm-1": 496, "symmetry": "A″ (∥ b)", "relative_intensity": 13, "raman_active": true, "kinetic_energy": "N 75%, Mg 25%", "motion": "stretches Mg–N"}, {"frequency_cm-1": 505, "symmetry": "A′ (⊥ b)", "relative_intensity": 6, "raman_active": true, "kinetic_energy": "N 67%, Mg 20%", "motion": "stretches Mg–N"}, {"frequency_cm-1": 515, "symmetry": "A″ (∥ b)", "relative_intensity": 17, "raman_active": true, "kinetic_energy": "N 68%, Mg 32%", "motion": "stretches Mg–N"}, {"frequency_cm-1": 536, "symmetry": "A″ (∥ b)", "relative_intensity": 100, "raman_active": true, "kinetic_energy": "N 74%, Ti 23%", "motion": "stretches Ti–N"}, {"frequency_cm-1": 596, "symmetry": "A′ (⊥ b)", "relative_intensity": 72, "raman_active": true, "kinetic_energy": "N 76%", "motion": "stretches Mg–N"}, {"frequency_cm-1": 604, "symmetry": "A′ (⊥ b)", "relative_intensity": 37, "raman_active": true, "kinetic_energy": "N 85%", "motion": "stretches Mg–N"}, {"frequency_cm-1": 674, "symmetry": "A′ (⊥ b)", "relative_intensity": 26, "raman_active": true, "kinetic_energy": "N 80%", "motion": "stretches Mg–N and Ti–N"}, {"frequency_cm-1": 771, "symmetry": "A′ (⊥ b)", "relative_intensity": 11, "raman_active": true, "kinetic_energy": "N 89%", "motion": "stretches Ti–N and Mg–N"}]}, "ground_state": {"method": "r²SCAN", "program": "dft", "energy_above_hull_meV_per_atom": 35, "magnetic_order": "none"}, "notes_on_the_results": {"notes": ["The Born charges, as means over directions and each element's atoms, are 2.62 for Sr, 1.81 for Mg, 3.20 for Ti and −2.81 for N. A line's dipole needn't follow from the mean Born charges, since their principal values run from 1.26 to 2.35 for Mg, from 2.31 to 3.99 for Ti and from −4.62 to −1.80 for N.", "The remaining notes are on the crystal's structure and ground state.", "The crystal lies 35 meV per atom above another structure of this formula, one built by analogy with a form of SrMg₃SiN₄, in space group I4_1/a."]}, "run_times": {"this_property": ["r²SCAN DFPT Γ-point phonons, permittivity and Born charges with their ground state (9 atoms, 144 k-points, further k-points of its own for the field's response): 28 s on 16 vCPUs (Intel Xeon)."]}}